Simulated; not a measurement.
{"formula": "Ba3Sr7Ca2", "space_group": "Cmmm", "property": "plasma frequency and Fermi velocity", "method": {"name": "r²SCAN", "program": "The DFT code and BoltzTraP2 26.3.1", "known_error": "In our tests on 28 metals, its plasma frequencies missed the measured ones by 13% in the median and were mostly too high, most of all in the magnets Fe and FeSn, at 1.7 and 2.6 times the measured."}, "notes": ["BoltzTraP2 interpolated the bands from 1013 irreducible k-points. The sums over the Fermi surface are at 300 K, without spin–orbit coupling. The plasma frequency is Drude's, unscreened. All electrons are taken to have one mean free path λ, which isn't calculated. Correlations that make electrons heavier are left out.", "These are the figures of the magnetic order that is given, and can change much with that order."], "caution": "The crystal's structure or ground state is in some doubt; see the notes after the results.", "values": {"plasma_frequency_eV": 1.25, "rms_fermi_velocity_1e5_m_per_s": 2.02, "resistivity_times_mean_free_path_1e-16_ohm_m2": 74.4, "lowest_plasma_frequency_eV": 0.53, "highest_plasma_frequency_eV": 1.6, "resistivity_times_mean_free_path_along_best_axis_1e-16_ohm_m2": 50.4, "resistivity_times_mean_free_path_along_worst_axis_1e-16_ohm_m2": 351}, "structure": {"cell": {"a": 7.014, "b": 45.491, "c": 4.34}, "sites": [["Ba", "2a", 0, 0, 0], ["Ba", "4i", 0, 0.1809, 0], ["Sr", "2c", 0.5, 0, 0.5], ["Sr", "4i", 0, 0.4269, 0], ["Sr", "4j", 0, 0.0915, 0.5], ["Sr", "4j", 0, 0.27, 0.5], ["Ca", "4j", 0, 0.3541, 0.5]], "relaxed_in": "r²SCAN", "starting_structure": "a calculated one from the Alexandria database"}, "ground_state": {"method": "r²SCAN", "program": "dft", "energy_above_hull_meV_per_atom": 60, "magnetic_order": "ferromagnetic", "kind_of_order_is_decided_in_this_method": false}, "notes_on_the_results": {"notes": ["The plasma frequency is 1.60 eV along c, 1.37 along a and 0.53 along b, with a root mean square of 1.25.", "The resistivity times λ is 50.4 × 10⁻¹⁶ Ω m² along c, 56.7 along a and 351 along b, with a harmonic mean of 74.4.", "The mean plasma frequency is 0.93 eV for the majority spin and 0.85 eV for the minority spin, which add in squares. In these sums the two spins have 0.49 and 0.36 states per eV and atom, with root-mean-square velocities of 1.97 and 2.08 × 10⁵ m/s. With one relaxation time, the current's spin polarisation is 9%, in favour of the majority spin.", "The remaining notes are on the crystal's structure and ground state.", "The magnetic order is undecided, since a rougher run with opposed spins, which are slight within the atomic spheres, ended near or below parallel spins and wasn't followed up. DFT often gives a metal weak moments that the real one lacks, so this one's may not be real."]}, "run_times": {"this_property": ["r²SCAN single point with band energies, 9 runs (12 atoms, 144 k-points, spin-polarised): from 62 s (bands at 32 k-points) to 3.8 min (bands at 1,013 k-points) on 16 vCPUs, summing to 18 min.", "BoltzTraP2, band interpolation and Boltzmann transport, 5 runs (12 atoms): from 3 s (25 bands, 32 irreducible k-points) to 13 s (26 bands, 1,013 irreducible k-points) on 4 vCPUs (AMD EPYC), summing to 31 s.", "Together these used 4.7 vCPU-hours."]}}